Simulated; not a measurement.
{"formula": "Ca2Pt4InSi3", "space_group": "P-4m2", "property": "optical response and colour of a metal", "method": {"name": "r²SCAN", "program": "dft", "known_error": "In our tests on 21 metals, its reflectance near 633 nm missed the measured one by 4 percentage points in the median, but by 19 to 28 in copper, TiN and AuAl₂, and in an earlier test by 38 in VN."}, "notes": ["The spectrum is that of independent particles, without local fields or spin–orbit coupling. The free electrons' damping isn't calculated, but taken as 0.1 eV. The transitions between bands are smeared by 0.1 eV, and their lifetimes, which would smooth peaks and dips, are left out.", "A reflectance is a flat surface's at normal incidence, and the colour is that of its mirror reflection in daylight. They and ε are means over polarisations. The film is free-standing and has that mean ε, and the sunlight is AM1.5G. The sphere is far smaller than the wavelength, and a value for a range is a mean over photon energy.", "The lowest plasmon is taken as the first energy at which ε₁ rises through zero with an ε₂ under 2, or under 5 if that zero is sharp. The strongest peak of energy loss can lie far higher. Over 8 eV ε₁ often grazes zero, so the plasmon can be many eV wide, and another zero could have counted. Its energy hasn't been tested against measurement."], "structure": {"cell": {"a": 4.224, "c": 10.35}, "sites": [["Ca", "2g", 0, 0.5, 0.2439], ["Pt", "1a", 0, 0, 0], ["Pt", "1b", 0.5, 0.5, 0], ["Pt", "2g", 0, 0.5, 0.6517], ["In", "1c", 0.5, 0.5, 0.5], ["Si", "1d", 0, 0, 0.5], ["Si", "2g", 0, 0.5, 0.8774]], "relaxed_in": "r²SCAN", "starting_structure": "a calculated one from the Alexandria database"}, "values": {"unscreened_plasma_energy_of_free_electrons_eV": 4.55, "least_unscreened_plasma_energy_over_polarisations_eV": 2.61, "polarisation_of_plasmon_and_onset": "across c", "lowest_plasmon_eV": 14.99, "interband_onset_eV": null, "reflectance_percent": {"450 nm": 51, "550 nm": 58, "633 nm": 62, "650 nm": 63}, "permittivity_at_633_nm": {"ε1": -9.0, "ε2": 14}, "interband_ε2": {"0.5 eV": 83, "0.75 eV": 60, "1 eV": 44, "1.25 eV": 25, "1.5 eV": 17, "2 eV": 13, "3 eV": 6.3, "5 eV": 6.4}, "plasmonic_quality_−ε1/ε2_at_633_nm": 0.65, "colour_CIELAB": {"L*": 81, "a*": -2, "b*": 6, "C*": 6}, "sunlight_absorbed_by_an_opaque_piece_percent": 35, "daylight_through_a_10_nm_film_percent": 34, "width_of_hyperbolic_range_eV": 0.0, "absorption_of_a_small_sphere_in_water_um2_per_um3": {"400 to 700 nm": 27, "700 to 1350 nm": 5.6}, "mean_interband_ε2_from_800_to_2500_nm": 44}, "ground_state": {"method": "r²SCAN", "program": "dft", "energy_above_hull_meV_per_atom": 52, "magnetic_order": "none"}, "notes_on_the_results": {"notes": ["The free electrons' plasma energy is 4.55 eV (5.3 across c and 2.6 along c). The plasmon is given for light polarised across c, where the crystal conducts best. That polarisation's ε₁ first rises through zero at 3.69 eV, but with an ε₂ of 6.3 that is too damped to count as a plasmon. The lowest zero that is sharp, or has little loss, is the plasmon at 14.99 eV.", "For light polarised across c, the ε₂ of the transitions between bands is already over 1 at 0.3 eV, the lowest energy that is looked at, so no onset is given. A clear window, in which it stays under 1 just above the plasmon, is looked for only where the plasmon lies under 5 eV.", "At 633 nm, by axis, ε is −4.9 + 13i across c and −17 + 16i along c. Depending on the polarisation, it reflects 56% across c and 75% along c, a contrast of 19 points.", "Between 0.5 and 5 eV, a small sphere of it in water absorbs with its most prominent peak at 3.00 eV, where its cross-section for each volume is 52 μm² per μm³ and ε is −2.7 + 3.9i for the polarisation that absorbs most. The sphere's plasmon needs ε₁ near −3.5 and a small ε₂.", "From 5.58 eV to 6.92 eV, ε₁ is negative for one polarisation and positive for another, and that is the widest of several such stretches. But to count as hyperbolic it has to be larger in size than ε₂ in both, and no such range is 0.05 eV wide. Within that stretch it comes nearest at 6.03 eV, where ε is 1.2 + 6.0i across c and −1.4 + 6.6i along c."]}, "run_times": {"this_property": ["r²SCAN single point with independent-particle optics (10 atoms, 300 k-points, 75-point k-mesh for the optics, 148 bands, k·p interpolation between the k-points): 62 s on 4 vCPUs (AMD EPYC)."]}}